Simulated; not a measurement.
{"formula": "Sr2SnS4", "space_group": "Cmmm", "property": "band gap under pressure", "method": {"name": "r²SCAN+rVV10, from cells of slightly less and more volume with the shape and atoms relaxed, at 0 K", "program": "dft", "known_error": "In our tests of r²SCAN on nine mostly stiff crystals without moments, the gap's dE/d ln V was on average 1.0 eV from the measured one and its dE/dP 7 meV per GPa, though a soft crystal's error per GPa can be many times that."}, "notes": ["The slopes leave out spin–orbit coupling, which can change them.", "The remaining notes are on the crystal's structure and ground state.", "The gap in r²SCAN+rVV10 is typically 20 to 30% too narrow, by our tests."], "caution": "Some of these results are doubtful; see the notes after them.", "structure": {"cell": {"a": 8.663, "b": 11.729, "c": 3.95}, "sites": [["Sr", "4e", 0.25, 0.25, 0], ["Sn", "2c", 0.5, 0, 0.5], ["S", "4g", 0.2971, 0, 0], ["S", "4j", 0, 0.2796, 0.5]], "relaxed_in": "r²SCAN+rVV10", "starting_structure": "a calculated one from the Alexandria database"}, "values": {"gap_slope_with_pressure_meV_per_GPa": 15.0, "gap_slope_with_log_volume_eV": -0.66, "least_direct_gap_slope_with_log_volume_eV": -0.66, "hydrostatic_bulk_modulus_GPa": 43.9}, "ground_state": {"method": "r²SCAN+rVV10", "program": "dft", "energy_above_hull_meV_per_atom": 83, "band_gap_eV": 1.21, "band_gap_with_spin_orbit_eV": 1.21, "magnetic_order": "none"}, "notes_on_the_results": {"notes": ["With 2% less and more volume (steps of 0.02 in ln V), and the shape and atoms relaxed, the pressure changes by +0.91 and −0.85 GPa, which is a bulk modulus of 43.9 GPa. Each 1% of volume changes a by 0.42%, b by 0.31% and c by 0.27%.", "The r²SCAN+rVV10 gap changes by +12 meV when squeezed and by −14 meV when stretched, so dE/d ln V is −0.66 eV and dE/dP is 15.0 meV per GPa.", "The gap stays direct, so the least direct gap has nearly the same slope.", "A slope of under 1 eV in the volume is within the method's error, so even its sign is unsure.", "The remaining notes are on the crystal's structure and ground state.", "Another structure of this formula, a measured one (COD 1536641) in space group Ama2, lies 63 meV per atom below the crystal."]}, "run_times": {"this_property": ["r²SCAN+rVV10 relaxation in a fixed cell, 8 runs (7 atoms, 224 k-points): from 8 s (1 step) to 18 s (3 steps) on 16 vCPUs (Intel Xeon), summing to 89 s.", "r²SCAN+rVV10 single point with band energies, 3 runs (7 atoms, 54 k-points, bands at 38 k-points): 12 to 13 s each on 4 vCPUs (Intel Xeon), summing to 38 s.", "Together these used 26 vCPU-minutes."]}}